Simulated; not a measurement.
{"formula": "Rb2SrCl6", "space_group": "C2/m", "property": "effective masses", "method": {"name": "r²SCAN+rVV10 without spin–orbit coupling or phonons, as the bare bands' conductivity masses, averaged over each edge's carriers at 300 K", "program": "The DFT code and BoltzTraP2 26.3.1"}, "notes": ["A carrier's mass is the harmonic mean over directions.", "The distance to the next band is the least at one k-point, among the states within 0.1 eV of the edge.", "A density-of-states mass gives the effective density of states at 300 K, and can lie under the conductivity mass where a band isn't parabolic.", "Values are capped at 50 mₑ. A heavier mass is only rough, and the interpolation's noise can make it far too light.", "Coordinates of k are in the reciprocal axes of the conventional cell.", "The remaining notes are on the crystal's structure and ground state.", "The gap of a halide in r²SCAN+rVV10 is typically 25 to 35% too narrow, by our tests."], "caution": "Some of these results are doubtful; see the notes after them.", "structure": {"cell": {"a": 14.741, "b": 4.492, "c": 8.978, "beta": 109.41}, "sites": [["Rb", "4i", 0.2093, 0, 0.7018], ["Sr", "2a", 0, 0, 0], ["Cl", "4i", 0.1406, 0, 0.3088], ["Cl", "4i", 0.3811, 0, 0.0517], ["Cl", "4i", 0.4672, 0, 0.3787]], "relaxed_in": "r²SCAN+rVV10", "starting_structure": "a calculated one from the Alexandria database"}, "values": {"electron_mass_mₑ": "over 50", "electron_masses_by_direction_mₑ": {"at 10° from the normal to the ab plane": 38, "along b": "over 50", "at 10° from a": "over 50"}, "electron_density_of_states_mass_mₑ": 23, "effective_density_of_conduction_states_at_300_K_per_cm3": 2.8e+21, "conduction_bottom_at": "near k = (0.25, 0, −0.29)", "distance_to_the_next_conduction_band_eV": 2.35, "hole_mass_mₑ": 8.6, "hole_masses_by_direction_mₑ": {"along b": 5.7, "at 2° from a": 7.5, "at 2° from the normal to the ab plane": 26}, "hole_density_of_states_mass_mₑ": 11, "effective_density_of_valence_states_at_300_K_per_cm3": 8.7e+20, "valence_top_at": "zone-boundary point k = (0, 0, 0.5)", "distance_to_the_next_valence_band_eV": 0.0}, "ground_state": {"method": "r²SCAN+rVV10", "program": "dft", "energy_above_hull_meV_per_atom": 66, "magnetic_order": "none"}, "notes_on_the_results": {"notes": ["Electrons, whose edge lies at a point near k = (0.25, 0, −0.29): 38.4 mₑ at 10° from the normal to the ab plane, 120 along b and 420 at 10° from a, with a harmonic mean of 82. Their density-of-states mass, with all bands and valleys, is 23.0 mₑ. At the edge's own wavevector, the next band lies 2.61 eV higher. Among the states within 0.1 eV of the edge, that vertical distance falls to about 2.35 eV.", "HSE06 puts the conduction bottom near k = (0.26, 0, −0.36), so the electrons' masses may differ from these.", "HSE06 puts the valence top at Γ, so the holes' masses may differ from these.", "A check of the slopes at some points suggests that the interpolation makes the holes about 9% too heavy.", "The remaining notes are on the crystal's structure and ground state.", "The crystal's relaxation began in space group P-1 with 9 atoms in the primitive cell, and ended within 0.03 Å of the higher symmetry of space group C2/m."], "on_the_method": {"known_error": "We have no test on bands as narrow as its electrons' and holes', whose masses depend strongly on the functional, and whose real carriers often hop as small polarons."}}, "run_times": {"this_property": ["r²SCAN+rVV10 single point with band energies, 5 runs (9 atoms, 36 k-points): from 5 s (bands at 146 k-points) to 27 s (bands at 320 k-points) on 16 vCPUs, summing to 89 s.", "r²SCAN+rVV10 single point with band energies (9 atoms, 36 k-points, bands at 1 k-point): 10 s on 4 vCPUs (Intel Xeon).", "BoltzTraP2, band interpolation and Boltzmann transport (9 atoms, 6 bands, 500 irreducible k-points): 7 s on 4 vCPUs (AMD EPYC).", "Together these used 25 vCPU-minutes."]}}